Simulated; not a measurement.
{"material": "amorphous Si₅₉Na₃₃B₈ oxide", "nominal_atomic_percent": {"B": 3.25, "Na": 13.39, "O": 59.43, "Si": 23.94}, "how_its_cells_were_made": "The learned potential PET-MAD-S 1.6 cooled 6 melts of about 99 atoms (starting temperature 4100 to 4300 K) at 110 to 120 K/ps, with its pressure corrected to DFT's, to 45% of their starting temperature, and then to 300 K in a few ps. VASP, in r²SCAN+rVV10 without spin, then relaxed each glass's atoms and volume at 0 K. Springs kept the hot anions from pairing. So fast a quench leaves more disorder than a real glass has, and the composition may really crystallise or unmix.", "caution": "Some of these results are doubtful; see the notes after them.", "cells": 6, "density": {"method": "The volume that VASP's r²SCAN+rVV10 gave after the learned potential's quench.", "known_error": "It was 4% from the measured density (root mean square) in 45 oxide glasses and dense films.", "g_per_cm3": 2.32}, "thermal_conductivity": {"method": "Calculated by the harmonic theory of Allen and Feldman, in r²SCAN+rVV10 without spin, by our plane-wave PAW DFT code. That relaxed each cell's atoms again at its volume, to 0.003 eV/Å, and found its force constants by perturbation theory, at 500 eV and Γ. They were interpolated to 4×4×4 wavevectors, with the long-ranged forces of the Born charges. A mode's diffusivity sums its couplings to the others by the heat flux, and we gave that sum's delta function a Gaussian's standard deviation of 1.3 to 1.4 meV, which is four spacings of the lower half of the modes. The modes have Bose–Einstein statistics, and the structure is frozen at every temperature. Anharmonicity, the long free paths of sound waves, any electrons' heat and a film's interfaces are left out.", "known_error": "It usually reads low, and it failed its check on films. For about 55 bulk oxide glasses at room temperature, it gave a median 0.8 of the measured value, and 0.65 to 1.1 for eight in ten. About a quarter of those were measured as diffusivities, which we multiplied by our own heat capacities. For 19 oxide and nitride films the median was 0.8 too, but that range was 0.5 to 1.6, and it predicted the changes between one laboratory's films no better than assuming none. In–Zn and In–Ga–Zn oxides read 0.45 to 0.75, and no oxide of Hf or Zr could be checked. Other temperatures are nearly unchecked, and the cold values can be much lower still, as Si₃N₄'s was at 100 K.", "numerical_tests": "In tests on three to fourteen oxide cells each, other k-points, a higher cutoff or HSE06 moved the value at 300 K by under 2%. Twice the atoms moved Al₂O₃'s by 2%, and SiO₂'s by −1 ± 8%. VASP's force constants, with our own sum, agreed within 3% in two cells.", "cautions": ["Some of these results are doubtful; see the notes after them."], "at_300_k_w_per_m_k": 0.768, "its_standard_error_over_the_cells": 0.01, "by_cell_at_300_k_w_per_m_k": {"1": 0.786, "2": 0.782, "3": 0.801, "4": 0.741, "5": 0.712, "6": 0.789}, "thermal_diffusivity_at_300_k_mm2_per_s": 0.407, "by_temperature_w_per_m_k": {"100 K": 0.418, "150 K": 0.558, "200 K": 0.652, "250 K": 0.718, "300 K": 0.768, "400 K": 0.837, "500 K": 0.881, "600 K": 0.909}, "notes_on_the_results": {"cautions": ["In cells 1 and 4, some interpolated modes away from Γ are imaginary, and are left out."]}}, "minimum_thermal_conductivity": {"method": "Cahill and Pohl's formula, for comparison, with the speeds of sound from Voigt's averages of VASP's r²SCAN+rVV10 elastic constants. For those a learned potential proposed how the ions follow a strain.", "known_error": "For about 75 oxides and nitrides, the value at 300 K was a median 1.0 times the measured one, and 0.7 to 1.6 for eight in ten. Such cells' Young's moduli average about a fifth under the measured ones, so the speeds are probably a tenth low.", "longitudinal_and_transverse_speeds_km_per_s": [4.9, 2.87], "at_300_k_w_per_m_k": 0.92, "at_high_temperature_w_per_m_k": 1.0}, "thermodynamics": {"method": "Our harmonic sums over the same r²SCAN+rVV10 modes of our DFT code, at constant volume.", "known_error": "They weren't checked against measurements. They leave out anharmonicity, expansion, the glass transition and the configurational entropy.", "heat_capacity_j_per_g_k": {"100 K": 0.342, "150 K": 0.502, "200 K": 0.627, "250 K": 0.729, "300 K": 0.813, "400 K": 0.939, "500 K": 1.02, "600 K": 1.08}, "vibrational_entropy_at_300_k_j_per_k_and_mole_of_atoms": 17.1, "zero_point_energy_mev_per_atom": 94.1}, "vibrations": {"method": "Our sums over the same harmonic r²SCAN+rVV10 modes and Allen–Feldman diffusivities of our DFT code, with the cells pooled. A participation ratio is 1 where all atoms share a mode's energy equally.", "known_error": "They weren't checked against measurements. In four cells of various glasses, VASP's wavenumbers agreed within about 5 cm⁻¹ (root mean square). So small a cell describes the lowest band poorly, and overstates a localised mode's participation ratio.", "columns": ["per cent of the modes", "their mean diffusivity in mm²/s", "per cent of the conductivity at 300 K", "their mean participation ratio at Γ", "per cent of the infrared intensity at Γ, by the Born charges of every cell"], "by_wavenumber_per_cm": {"0 to 100": [8.9, 0.661, 22.2, 0.3, 0.6], "100 to 200": [15.7, 0.521, 29.9, 0.34, 1.8], "200 to 300": [13.2, 0.427, 19.2, 0.39, 2.2], "300 to 400": [11.8, 0.33, 11.8, 0.42, 4.1], "400 to 500": [11.1, 0.283, 8.3, 0.41, 9.5], "500 to 600": [5.3, 0.186, 2.2, 0.3, 3.0], "600 to 700": [4.6, 0.254, 2.1, 0.29, 2.7], "700 to 800": [6.1, 0.214, 1.9, 0.25, 5.6], "800 to 900": [3.1, 0.084, 0.3, 0.15, 3.8], "900 to 1000": [4.2, 0.072, 0.3, 0.1, 17.2], "1000 to 1100": [7.7, 0.191, 0.9, 0.19, 28.1], "1100 to 1200": [6.0, 0.235, 0.7, 0.17, 12.9], "1200 to 1300": [1.1, 0.147, 0.1, 0.06, 2.8], "1300 to 1400": [0.4, 0.053, 0.0, 0.03, 1.7], "1400 to 1500": [0.4, 0.052, 0.0, 0.02, 2.2], "1500 to 1600": [0.3, 0.045, 0.0, 0.03, 1.0], "1900 to 2000": [0.1, 0.008, 0.0, 0.02, 0.2], "2000 to 2100": [0.1, 0.01, 0.0, 0.02, 0.5]}}, "dielectric_response": {"method": "Perturbation theory in r²SCAN+rVV10 by our DFT code, on a shifted 2×2×2 mesh, with the ions' part from the harmonic modes at Γ. One soft mode can dominate that part in a cell, so these are medians over every cell.", "known_error": "These weren't themselves checked against measurements. In 356 oxide cells both constants were a median 2% above those of a method in VASP, whose static constant erred by about 25% against measured oxides. That one was 1.6 to 1.8 times too high for five of nine films with much La or Zr, and only 0.4 to 0.6 of the four highest measured constants, those of Nb₂O₅, SrTa₂O₆, LaLuO₃ and a bismuth borate.", "electronic_dielectric_constant": 2.19, "static_dielectric_constant": 5.74, "mean_born_charges_e": {"B": 2.03, "Na": 1.07, "O": -1.59, "Si": 3.07}}, "notes_on_the_results": {"caution": ["In these cells, as last relaxed in r²SCAN+rVV10 by our DFT code, boron has only two neighbours within 2 Å at 3 of 19 sites. The learned potential's fast quench often leaves such atoms, which a real glass needn't have. In r²SCAN+rVV10, cells with them typically have a harmonic mode at 1,800 to 2,100 cm⁻¹, which cells without them lack."]}, "run_times": ["r²SCAN+rVV10 relaxation, perturbation theory with a field and Allen–Feldman sums in our DFT code, 6 runs (96 to 103 atoms): 374 to 504 s each on 16 vCPUs (AMD EPYC)."]}